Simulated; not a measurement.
{"property": "adsorption energy beyond DFT", "adsorbate": "NH3", "adsorbate_name": "ammonia", "adsorbate_formula": "H3N", "surface": "bare bixbyite In₂O₃(111)", "series": ["Adsorption of the hydrides of C, N, O and F on bare bixbyite In₂O₃(111), changing the element", "Adsorption of the hydrides of group 15 on bare bixbyite In₂O₃(111), changing the element", "Adsorption of NHx on bare bixbyite In₂O₃(111), changing the number of H", "Adsorption of NH3 on bare oxides, changing the oxide", "Adsorption of NH3 on bixbyite In₂O₃(111), changing how the surface is ended"], "definition": "The energy of the slab with one adsorbate, less those of the relaxed clean slab and the free adsorbate, so that a negative one means binding. It has no zero-point, thermal or spin–orbit term.", "slab": "The slab was cut from the bulk crystal, with 3 trilayers, of which the lowest is held. Its back is bare and relaxed. Its cell has 72 O and 48 In, and one adsorbate on one side, which is 0.56 per nm².", "structures": "A value beyond DFT is from single points on r²SCAN+rVV10's lattice and structures, and not at its own minimum. The structure with the adsorbate is the lowest found in which it stays whole, from poses that learned potentials proposed. Its N is bonded to 1 In of the surface.", "methods": {"RPA": "Exact exchange and the RPA's correlation on PBEsol's orbitals, with PAW, cutoffs of 570 eV for the orbitals and 200 eV for the response, and the DFT code's own corrections for that cutoff and for the mesh. It takes the whole slab, without spin, in a cell 20 Å high, with the Γ point, and the free adsorbate in a box. rSE adds renormalised single excitations.", "the functionals": "Plane-wave PAW DFT, with a dipole correction and Gaussian smearing of 0.01 eV, extrapolated to none. r²SCAN+rVV10 relaxed the slabs at a cutoff of 570 eV with the Γ point. rev-vdW-DF2, RPBE-D3, HSE06-D3 and ωB97M-V are self-consistent single points on those structures, at 510 eV (570 for ωB97M-V). D3 is the dftd3 library's, with zero damping for RPBE and Becke–Johnson damping for HSE06. The free adsorbate is in a box, at Γ. The DFT code's cutoffs are the middle of a smooth edge, and its single points have its search for lower electronic states. The slab's runs have no spin, and that with the adsorbate was tested for a magnetic state."}, "known_errors": {"beyond DFT": "Against 25 measured energies of small molecules on bare MgO, TiO₂ and ZnO, RPA+rSE erred by 0.15 eV (24%) on average, nearly all by binding too strongly, which met our marks; RPA erred by 0.09 eV (15%) on average, which met our marks; r²SCAN+rVV10 erred by 0.12 eV (20%) in the same cases. In 76 adsorptions on covalent faces, mostly weak ones (with a median of 0.4 eV), correcting a cluster to CCSD(T) moved RPA+rSE by 0.03 eV (6%) on average, and the RPA alone lay 0.09 eV (17%) from the result. In tests of convergence alone, a finer mesh or a higher response cutoff moved the RPA by 0.01 eV (1%) on average.", "the functionals": "Against 25 measured energies of small molecules on bare MgO, TiO₂ and ZnO, r²SCAN+rVV10 passed our check. It missed them by 0.12 eV on average (20% of their mean), always binding too strongly, and changes between like cases by 0.08 eV (23%). The other methods' errors in the energies were 9% in rev-vdW-DF2, 17% in RPBE-D3, 24% in HSE06-D3 and 19% in ωB97M-V. In 76 adsorptions of molecules on silicon and, less often, its oxide and nitride, mostly weak ones, the mean differences from our values corrected to CCSD(T) were 8% (0.05 eV) for r²SCAN+rVV10, 10% for rev-vdW-DF2, 12% for ωB97M-V, 15% for RPBE-D3 and 17% for HSE06-D3. In 70 random cases, two searches that were at least as thorough as this one differed by over 0.05 eV in five (by up to 1.2 eV, or about 50%), and in a sixth only one of them found a minimum with the molecule whole. So a lower structure is missed in a few per cent or more. In 25 cases, 1.3 to 2 times the area moved the energy by 0.02 eV on average (1%), and 0.19 at most. In 27 cases on nine crystalline faces, a slab half as thick again moved it by 0.01 eV on average (1%) and 0.08 at most, but on rutile TiO₂(110) the thickness moved it by up to 0.3 eV (12%)."}, "adsorption_energy_eV": {"RPA+rSE": -1.01, "RPA": -0.96, "r²SCAN+rVV10": -1.1, "rev-vdW-DF2": -0.95, "RPBE-D3": -0.85, "HSE06-D3": -1.05, "ωB97M-V": -1.07}, "agreement": "All the methods agree on the sign.", "parts_of_RPA+rSE_eV": {"without_correlation": -0.59, "RPA_correlation": -0.37, "single_excitations": -0.05}, "structure": {"about": "In Å, from the slab's nearest atom, with z along the outward normal.", "cell_ang": [[14.324, 0.0, 0.0], [-7.162, 12.405, 0.0], [0.0, 0.0, 25.0]], "adsorbate": ["N 0.47 -0.21 2.27", "H 0.39 0.74 2.61", "H 1.31 -0.62 2.66", "H -0.33 -0.73 2.61"], "nearest_atoms_of_the_slab": ["In 0.00 0.00 0.00", "O -0.13 2.14 0.55", "O -1.86 -0.89 0.51", "O 0.40 -2.23 -0.37", "O 1.96 0.66 -0.61", "In 1.86 2.84 0.13", "In 3.95 0.15 0.02", "In -1.74 -2.79 -0.34", "In 2.13 -3.37 -0.34", "In -1.94 3.16 0.14"]}, "run_times": ["the RPA on PBEsol's orbitals, in the DFT code, 2 runs (120 to 124 atoms): 85 to 88 s each on one H200.", "the RPA on PBEsol's orbitals, for the free adsorbate, in the DFT code (4 atoms): 13 s on one H100."]}